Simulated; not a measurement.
{"step": "a step that breaks Si103–O105, Hf166–O177 and O238–H240 and forms Si98–O238, Si103–O238 and O105–H240, on a path with more than one move of the atoms, which the search gave in place of Hf–O + H₂O → Hf–OH + H–O", "site": "one of the stack's own Hf–O bonds", "place": "1.7 Å into the amorphous HfO₂ from interface 1, the upper (001) face of Si under HfO₂", "stack": "HfO₂ on Si(001)", "model": "The clean cell has 237 atoms and is 10.9 × 10.9 Å in the plane. It repeats 17 Å of Si and 14 Å of amorphous HfO₂, with no vacuum. The cell is a periodic stack of 17 Å of Si(001), at its own r²SCAN lattice in the plane, and 14 Å of amorphous HfO₂, of about 10.0 g/cm³. The channel's two faces have 24 Si–O and 4 Si–H bonds, and 2 Si–Si between their own atoms. The film has just enough oxygen to close every shell. The learned potentials NEP89 and PET-MAD melted the film and cooled it over about 160 ps, with restraints that kept the faces' chosen bonds, the layers and a small dipole, and kept it from crystallising. It was chosen from several such quenches for a clean gap and a weak field in the channel, in r²SCAN. r²SCAN made and undid 24 defects in it, to let it settle, and relaxed its atoms and its period. A real interface has many local structures, and this is only one model.", "method": "Plane-wave PAW DFT in our DFT code, with waves that fade out about a cutoff of 510 eV and end at 561, the one k-point (¼, ¼, ¼) and 0.01 eV of Gaussian smearing. A model of springs sketched routes for this step, with its possible partners and the sides from which they meet. PET-MAD and another learned potential followed those, and proposed 4 routes. The meta-GGA r²SCAN took a single point at each one's top, and relaxed the ends of each, with all atoms free in a fixed lattice. It ran a climbing-image nudged elastic band of five inner images on 1 of them. The screened hybrid HSE06 then relaxed that route's ends and band again. The values in the double range-separated hybrid HISS are single points on HSE06's structures. The values in r²SCAN+rVV10 and the GGA RPBE are single points on r²SCAN's structures. The periodic images of each stage's fitted dipole are removed by this study's own model of layered dielectrics. Every functional's start, top and end were solved with a search for lower electronic states. This is one step at one site of one model, and another mechanism can be lower. The energies have no vibrations, tunnelling or temperature.", "known_errors": "Against 10 measured activation energies of H₂'s reaction with dangling bonds and of the H's loss, with zero-point terms, HSE06 was 0.35 eV off on average (16% of their size). That missed our marks, but beat predicting no change between like cases. The others' mean misses were: HISS 0.36 eV (17%), r²SCAN 0.39 eV (18%). At the Si and Ge of a channel, its barriers counted from H₂ in the gas were on average 0.33 eV too low (21%), and its energies to free an H atom 0.48 eV too high (18%). Some of the measured barriers count from H₂ dissolved in the oxide, which could move that first error by 0.1 eV (6%) either way. Those are all in Si, SiGe, SiC or SiO₂, and no other material's, passivant's or step's energy was checked. In 162 cases drawn at random, a wider search from another seed found a top over 0.1 eV lower in r²SCAN for 11, by up to 1.05 eV (65% of its barrier). In 124 cases, VASP's r²SCAN barrier on the same structures differed by 0.01 eV on average (0.9%).", "notes": ["The path was begun for the named step, so a more direct one between these ends can be much lower.", "In HSE06 and r²SCAN the step between the relaxed ends differs from its name, as Si103–O105 also breaks, Si98–O238 also forms and Si103–O238 also forms.", "In HSE06 and r²SCAN no part of the molecule ends on the bond's own Hf138.", "In HSE06 the path from the end has to climb at least 0.36 eV out of a well past the top, which is more than its barrier. So no rate is given that way.", "In HSE06 the path passes a well of at least 0.36 eV, so it is more than one step, and only one of its tops was climbed.", "In r²SCAN the path passes a well of at least 0.26 eV, so it is more than one step, and only one of its tops was climbed."], "conventions": "The reaction energy is the end's less the start's. Each is this route's own local minimum, with the reactants or the products side by side, and their lowest form can lie well under it. Atoms keep their numbers in the clean stack, but for added ones and the site's own H, which follow those, and z runs across the layers. Each near atom is given in one periodic image, so a bond may cross the cell's edge. An IAO charge is an atom's charge in our DFT code's intrinsic atomic orbitals.", "bonds_in_HSE06": {"broken": ["Si103–O105", "Hf166–O177", "O238–H240"], "formed": ["Si98–O238", "Si103–O238", "O105–H240"]}, "reaction_energy_eV": {"HSE06": 1.42, "HISS": 1.55, "r²SCAN": 1.44, "r²SCAN+rVV10": 1.42, "RPBE": 1.33}, "paths": {"HSE06": {"distance_along_it_angstrom": [0.0, 2.35, 4.22, 6.38, 8.33, 9.88, 10.61], "uncorrected_energy_eV": [0.0, 1.32, 1.13, 1.26, 0.96, 1.51, 1.43], "lengths_angstrom": {"Si98–O238": [3.32, 3.27, 3.21, 3.13, 1.95, 1.9, 1.96], "Si103–O105": [1.68, 2.88, 3.39, 3.29, 2.86, 3.09, 2.85], "Si103–O238": [2.82, 1.89, 1.72, 1.66, 1.78, 1.79, 1.78], "O105–Hf138": [2.85, 2.14, 2.22, 2.32, 2.29, 2.71, 3.08], "O105–H240": [2.78, 1.59, 1.05, 0.96, 0.97, 0.99, 1.0], "Hf138–O238": [3.6, 3.55, 3.37, 3.14, 3.36, 3.25, 3.14], "Hf166–O177": [2.26, 2.21, 2.22, 3.03, 2.28, 3.03, 3.06], "O238–H240": [0.98, 1.0, 1.3, 2.43, 3.09, 2.57, 2.51]}}, "r²SCAN": {"distance_along_it_angstrom": [0.0, 2.27, 4.25, 6.53, 8.25, 9.78, 10.51], "uncorrected_energy_eV": [0.0, 1.32, 1.17, 1.22, 1.06, 1.52, 1.44], "lengths_angstrom": {"Si98–O238": [3.29, 3.28, 3.22, 3.15, 2.15, 1.92, 2.0], "Si103–O105": [1.69, 2.81, 3.34, 3.24, 2.83, 3.1, 2.86], "Si103–O238": [2.82, 1.9, 1.73, 1.67, 1.75, 1.8, 1.78], "O105–Hf138": [2.8, 2.13, 2.21, 2.31, 2.32, 2.66, 3.05], "O105–H240": [2.8, 1.72, 1.06, 0.97, 0.97, 1.0, 1.01], "Hf138–O238": [3.57, 3.52, 3.37, 3.09, 3.24, 3.17, 3.06], "Hf166–O177": [2.27, 2.22, 2.25, 3.0, 2.28, 2.97, 3.02], "O238–H240": [0.99, 0.99, 1.29, 2.61, 3.13, 2.57, 2.49]}}}, "hydrogen's_vibrations_in_r²SCAN": {"moving_atoms_with_all_others_held": ["H240"], "harmonic_modes_per_cm": {"start": [682, 1266, 3139], "top": [775, 965, 2857], "end": [882, 1188, 2674]}, "note": "The top's unstable mode needs atoms that are held here, so it isn't among these, and the top's zero-point term keeps a mode too many.", "zero_point_energy_to_add_eV": {"barrier": {"H": -0.03, "D": -0.021}, "reverse_barrier": {"H": -0.009, "D": -0.006}, "reaction_energy": {"H": -0.021, "D": -0.015}}}, "electrons_in_HSE06": {"gap of Si, eV": 1.13, "start": {"iao_charges": {"O238": -0.78, "H239": 0.36, "H240": 0.36, "O105": -0.89, "Hf138": 1.54}}, "top": {"iao_charges": {"O238": -0.73, "H239": 0.4, "H240": 0.36, "O105": -0.87, "Hf138": 1.53}}, "end": {"iao_charges": {"O238": -0.74, "H239": 0.4, "H240": 0.35, "O105": -0.87, "Hf138": 1.51}}}, "ends_in_HSE06": {"start": [{"atom": "O238", "bonds_angstrom": {"H239": 0.976, "H240": 0.982}, "bond_angles_degrees": [109.0]}, {"atom": "H239", "bonds_angstrom": {"O238": 0.976}}, {"atom": "H240", "bonds_angstrom": {"O238": 0.982}}, {"atom": "O105", "bonds_angstrom": {"Si98": 1.668, "Si103": 1.684}, "bond_angles_degrees": [140.1]}, {"atom": "Hf138", "bonds_angstrom": {"O177": 2.03, "O200": 2.042, "O144": 2.045, "O226": 2.129, "O214": 2.262, "O189": 2.364, "O109": 2.659}}], "end": [{"atom": "O238", "bonds_angstrom": {"H239": 0.968, "Si103": 1.783, "Si98": 1.964}, "bond_angles_degrees": [113.1, 115.9, 120.9]}, {"atom": "H239", "bonds_angstrom": {"O238": 0.968}}, {"atom": "H240", "bonds_angstrom": {"O105": 1.002}}, {"atom": "O105", "bonds_angstrom": {"H240": 1.002, "Si98": 1.688}, "bond_angles_degrees": [130.1]}, {"atom": "Hf138", "bonds_angstrom": {"O177": 2.014, "O200": 2.022, "O144": 2.04, "O226": 2.208, "O214": 2.246, "O189": 2.357, "O109": 2.538}}]}, "near_atoms_in_HSE06_angstrom": {"start": {"H240": [-2.94, 2.38, 0.75], "O105": [-1.17, 0.92, -0.82], "O177": [0.64, 0.07, 1.77], "Hf138": [-1.38, 0.19, 1.93], "Si98": [-2.4, -0.01, -1.45], "O238": [-2.66, 2.96, 0.0], "O107": [1.27, -1.82, -1.03], "O226": [-0.99, -1.88, 1.64], "Si103": [-0.22, 2.25, -1.22], "Si102": [2.31, -0.63, -1.57], "O114": [0.39, 2.81, 0.2], "Si93": [1.24, 1.11, -2.74], "O109": [-2.98, -0.61, -0.04], "H239": [-2.27, 3.78, 0.37], "Si90": [-1.4, -1.67, -2.79], "O214": [-0.54, 2.12, 2.76], "Hf166": [0.93, -2.06, 2.48], "O144": [-2.88, 1.56, 2.18], "O200": [-1.3, -0.06, 3.95], "O189": [-3.25, -0.99, 2.76], "Si89": [-4.01, 1.18, -2.79], "Si92": [-1.45, 3.79, -2.69], "Hf182": [-1.97, 3.72, 2.92], "Hf154": [0.65, 5.07, 0.71], "O192": [-1.43, 4.96, 1.28], "Hf171": [-3.7, 0.86, 3.98], "Si99": [-5.03, 2.96, -1.61], "H111": [-3.21, 5.38, -0.41], "Si100": [-3.41, 4.74, -1.74], "O110": [5.42, 2.48, -0.13]}, "top, those over 0.1 Å from the start": {"H240": [0.0, 0.0, 0.0], "O105": [-0.71, -0.42, -0.55], "O177": [0.62, 0.39, 1.44], "Hf138": [-1.3, 0.22, 2.01], "Si98": [-2.2, -0.09, -1.31], "O238": [-1.73, 1.7, -0.86], "O107": [1.44, -1.95, -1.08], "O226": [-0.87, -1.92, 1.86], "Si103": [-0.21, 2.54, -1.3], "O114": [0.31, 3.0, 0.17], "Si93": [1.16, 1.08, -2.69], "O109": [-3.14, -0.55, -0.06], "H239": [-2.49, 2.3, -0.89], "Hf166": [1.02, -2.38, 2.59], "O200": [-1.18, -0.1, 4.0], "Si89": [-3.93, 1.07, -2.79], "Si92": [-1.42, 3.93, -2.84], "Hf182": [-2.03, 3.66, 2.85], "Si99": [-4.98, 2.87, -1.65], "H111": [-3.12, 5.13, -0.34], "O110": [5.55, 2.48, -0.12]}, "end, those over 0.1 Å from the start": {"H240": [-0.01, 0.0, -0.08], "O105": [-0.51, -0.28, -0.9], "O177": [0.54, 0.4, 1.37], "Si98": [-2.14, -0.1, -1.31], "O238": [-1.71, 1.72, -0.73], "O107": [1.47, -2.01, -1.09], "O226": [-0.86, -1.91, 1.79], "Si103": [-0.21, 2.52, -1.27], "O114": [0.37, 3.01, 0.19], "Si93": [1.15, 1.06, -2.67], "O109": [-2.87, -0.53, 0.11], "H239": [-2.46, 2.33, -0.66], "Si90": [-1.41, -1.78, -2.8], "Hf166": [1.01, -2.37, 2.57], "O200": [-1.2, -0.1, 4.0], "Si89": [-3.89, 1.06, -2.75], "Si92": [-1.4, 3.91, -2.81], "Hf182": [-2.04, 3.68, 2.86], "Si99": [-4.96, 2.87, -1.65], "H111": [-3.12, 5.12, -0.34], "O110": [5.58, 2.5, -0.1]}}, "run_times": ["r²SCAN relaxation in our DFT code (237 atoms): 120 s on 16 vCPUs (AMD EPYC).", "r²SCAN single point with a search for lower states in our DFT code, 4 runs (237 to 240 atoms): 243 to 1,303 s each on 16 vCPUs (AMD EPYC, Intel Xeon).", "sketches of the reaction's routes from a model of springs: 5 s on 2 vCPUs (AMD EPYC).", "searches for saddles and their ends with a learned potential, and not DFT (240 atoms): 104 s on one shared H100.", "r²SCAN single point in our DFT code, 4 runs (240 atoms): 71 to 150 s each on 16 vCPUs (AMD EPYC 9755, Intel Xeon).", "r²SCAN relaxation of a reaction's end in our DFT code, 8 runs (240 atoms): 177 to 619 s each on 16 vCPUs (AMD EPYC, Intel Xeon).", "search of the reaction's routes with the learned potential PET-MAD (240 atoms): 676 s on 16 vCPUs (Intel Xeon).", "r²SCAN elastic band in our DFT code (240 atoms): 2,729 s on 16 vCPUs (Intel Xeon 6975P-C).", "HSE06 relaxation in our DFT code (237 atoms): 712 s on 16 vCPUs (AMD EPYC).", "HSE06 single point with a search for lower states in our DFT code (237 atoms): 1,194 s on 32 vCPUs (AMD EPYC).", "HSE06 relaxation of a reaction's end in our DFT code, 2 runs (240 atoms): 1,337 to 1,405 s each on 16 vCPUs (Intel Xeon).", "HSE06 elastic band in our DFT code (240 atoms): 7,848 s on 32 vCPUs (AMD EPYC 9755).", "HSE06 single point with a search for lower states in our DFT code, 3 runs (240 atoms): 60 to 64 s each on one H100.", "HISS single point with a search for lower states in our DFT code, 3 runs (240 atoms): 78 to 79 s each on one H100.", "HISS single point with a search for lower states in our DFT code (237 atoms): 1,365 s on 32 vCPUs (AMD EPYC).", "RPBE single point with a search for lower states in our DFT code, 4 runs (237 to 240 atoms): 141 to 220 s each on 16 vCPUs (AMD EPYC, Intel Xeon, Intel Xeon 6975P-C).", "r²SCAN+rVV10 single point with a search for lower states in our DFT code, 4 runs (237 to 240 atoms): 178 to 343 s each on 16 vCPUs (AMD EPYC, Intel Xeon).", "r²SCAN displacements of hydrogen in our DFT code, 3 runs (240 atoms): 334 to 452 s each on 16 vCPUs (Intel Xeon)."]}